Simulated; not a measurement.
{"formula": "La4NiSn8", "space_group": "Pmm2", "property": "relaxed structure and formation energy", "method": {"name": "r²SCAN", "program": "dft", "known_error": "On alloys and other crystals with few anions or none in our tests, it missed measured formation enthalpies by 0.05 eV per atom and volumes by 1.5% on average. Its competing phases and elements may have used any of our builds. Put on one zero, their energies agreed within 0.13 meV per atom in nine of ten, but about one magnetic run in fifty ended in another state."}, "notes": ["A learned potential took the relaxation's first steps, and DFT finished it. No distortion of lower symmetry was looked for, except any that an order of spins or orbitals brings, so the crystal may be unstable against one.", "The values with spin–orbit coupling rest on a further run, with no atom moved. All the others leave it out.", "The hull is built from a list of measured and predicted phases of these elements, in the same method. Most of those were relaxed by a learned potential and then loosely by DFT, which in a few left the potential's cell as it was.", "In our tests the cohesive energies of 22 transition metals missed by 0.4 eV per atom on average, and a compound carries its elements' errors in proportion.", "The states at the Fermi level are averaged over about 0.1 eV.", "A label such as La1 counts that element's sites, in the structure's order.", "The formation energy is relative to double hcp La, ferromagnetic fcc Ni and grey Sn.", "Our list of phases has no other structure of this formula, so none was compared.", "r²SCAN puts grey tin, the reference for Sn, about 0.1 eV per atom too far below white tin, the metal (against the real difference in Mehl et al., arXiv:2010.07168). So a metal's formation energy can be about 0.1 eV too high for each Sn atom, as our fit to measured intermetallics also finds, with a wide scatter. That changes its energy above the hull only where elemental Sn is a competing phase."], "structure": {"cell": {"a": 4.478, "b": 4.564, "c": 17.914}, "sites": [["La", "1a", 0, 0, 0], ["La", "1b", 0, 0.5, 0.5016], ["La", "1c", 0.5, 0, 0.2097], ["La", "1d", 0.5, 0.5, 0.7117], ["Ni", "1a", 0, 0, 0.7947], ["Sn", "1a", 0, 0, 0.3578], ["Sn", "1a", 0, 0, 0.6541], ["Sn", "1b", 0, 0.5, 0.1597], ["Sn", "1b", 0, 0.5, 0.8626], ["Sn", "1c", 0.5, 0, 0.5502], ["Sn", "1c", 0.5, 0, 0.8619], ["Sn", "1d", 0.5, 0.5, 0.0541], ["Sn", "1d", 0.5, 0.5, 0.3536]], "relaxed_in": "r²SCAN", "before_relaxation": {"source": "a calculated one from the Alexandria database", "space_group": "Pmm2", "cell": {"a": 4.524, "b": 4.622, "c": 17.462}, "sites": [["La", "1a", 0, 0, 0], ["La", "1b", 0, 0.5, 0.4965], ["La", "1c", 0.5, 0, 0.2021], ["La", "1d", 0.5, 0.5, 0.7041], ["Ni", "1a", 0, 0, 0.7912], ["Sn", "1a", 0, 0, 0.3522], ["Sn", "1a", 0, 0, 0.6463], ["Sn", "1b", 0, 0.5, 0.1618], ["Sn", "1b", 0, 0.5, 0.8598], ["Sn", "1c", 0.5, 0, 0.5355], ["Sn", "1c", 0.5, 0, 0.8599], ["Sn", "1d", 0.5, 0.5, 0.0465], ["Sn", "1d", 0.5, 0.5, 0.3462]]}}, "values": {"formation_energy_eV_per_atom": -0.708, "energy_above_hull_meV_per_atom": 13, "cohesive_energy_eV_per_atom": 4.28, "band_gap_eV": 0.0, "states_at_fermi_level_per_eV_per_atom": 0.37, "unenhanced_sommerfeld_coefficient_mJ_per_K2_per_mol_of_atoms": 0.87, "density_g_per_cm3": 7.09, "volume_Å3_per_atom": 28.16, "magnetic_order": "none", "formation_energy_with_spin_orbit_eV_per_atom": -0.711, "band_gap_with_spin_orbit_eV": 0.0, "states_at_fermi_level_with_spin_orbit_per_eV_per_atom": 0.38, "dimensions_of_bonding": 3, "is_polar": true, "nearest_neighbours_Å": {"Ni–Sn": 2.52, "Sn–Sn": 2.91, "La–Sn": 3.31}, "neighbours": {"La1": "10 Sn (6 at 3.34, 2 at 3.36 and 2 at 3.66 Å) and 1 Ni at 3.68 Å", "La2 and La3": "10 Sn at 3.31 to 3.60 Å", "La4": "10 Sn at 3.36 to 3.68 Å and 4 Ni at 3.53 Å", "Ni": "5 Sn (1 at 2.52, 2 at 2.54 and 2 at 2.59 Å) and 4 La at 3.53 Å", "Sn1 and Sn8": "4 Sn at 3.20 Å and 4 La at 3.44 to 3.47 Å", "Sn2": "1 Ni at 2.52 Å, 2 Sn at 2.91 Å and 6 La (4 at 3.36 and 2 at 3.56 Å)", "Sn3, Sn5 and Sn7": "2 Sn at 2.91 to 2.93 Å (100 to 101° apart) and 6 La at 3.31 to 3.68 Å", "Sn4 and Sn6": "2 Ni at 2.54 to 2.59 Å (124° apart), 4 Sn at 3.20 Å and 4 La at 3.34 to 3.53 Å"}, "lowest_mixture_of_other_formulas": [{"formula": "La2NiSn4", "space_group": "Pnma", "share_of_atoms": 0.538, "formation_energy_eV_per_atom": -0.716, "structure_is_by_analogy": true}, {"formula": "La3Sn5", "space_group": "Fdd2", "share_of_atoms": 0.246, "formation_energy_eV_per_atom": -0.801, "structure_is_by_analogy": true}, {"formula": "La2Sn5", "space_group": "Cmmm", "share_of_atoms": 0.215, "formation_energy_eV_per_atom": -0.641, "structure_is_from": "the Materials Project"}], "energy_above_that_mixture_meV_per_atom": 13}, "notes_on_the_results": {"notes": ["The relaxed crystal is itself among the listed phases, one from Alexandria.", "No lower state came from starting with parallel spins."]}, "run_times": {"relaxation_and_ground_state": ["The learned potential PET-OMat, first guess at the structure, which DFT may not use (13 atoms): 11 s on 4 vCPUs (AMD EPYC).", "r²SCAN single point, 4 runs (13 atoms): from 20 s (80 k-points, light settings) to 65 s (80 k-points, spin-polarised, light settings) on 4 vCPUs (AMD EPYC), summing to 3.0 min.", "r²SCAN single point (13 atoms, 252 k-points): 22 s on 16 vCPUs (AMD EPYC).", "r²SCAN relaxation (13 atoms, 112 k-points, 7 steps): 25 s on 16 vCPUs (AMD EPYC).", "r²SCAN single point with band energies (13 atoms, 140 k-points, bands at 138 k-points): 37 s on 16 vCPUs (AMD EPYC).", "r²SCAN single point with density of states (13 atoms, 50 k-points, 400-point k-mesh for the density of states): 19 s on 16 vCPUs (AMD EPYC).", "r²SCAN+SOC single point with density of states (13 atoms, 50 k-points, 400-point k-mesh for the density of states): 90 s on 16 vCPUs (AMD EPYC).", "Together these used 64 vCPU-minutes."]}}